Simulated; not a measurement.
{"what": "The least recoil energy that knocks Cl off a surface, as in sputtering and in the ion step of plasma atomic layer etching", "surface": "bare α-Al₂O₃(0001), then modified (O replaced by 2 Cl: 4 in the cell, or 2.9 per nm²)", "kick": "It's given to the Cl atom, along the outward normal.", "series": "Other records change the material, its ending, the modifier, its coverage, the kicked atoms or the angle.", "method": "Born–Oppenheimer molecular dynamics in plane-wave PAW DFT, with r²SCAN in VASP, a cutoff of 400 eV and no dipole correction. It has Γ alone, Gaussian smearing of 0.08 eV, whose free energy it follows, and the PAW files Al, Cl and O.", "search": "The kicked atoms are given one common velocity, and the rest start still, at 0 K. Velocity Verlet moves them on VASP's forces, with no thermostat and a time step that keeps each move under about 0.1 Å. As bonds stretch, the electrons are solved again from spin-polarised starts, and a lower state is taken. A trial near the threshold then goes back to about where that state became the lower. The energy that it still gains is added to the outward motion of the kicked atoms and their ligands. A trial ends once the leading atom has turned back, or has come clear, with whatever it carries, by 2.5 Å more than the covalent radii's sum and at least 4 Å, or by 0.8 Å less once it's over the whole slab and pulled by under 0.2 eV/Å. One that does neither in 1.6 ps or 700 steps, or that nears the slab's next image, counts as not leaving. One that is clear counts as leaving if it has energy to spare. That is its kinetic energy along the normal, less the binding that remains and the numerical drift of the total energy, of which a hot molecule, or one with atoms that weren't kicked, is charged only its rise's share. The binding comes from the slab and the fragment calculated apart, each neutral and as it stands. Kicks are tried until one that takes it off and one that doesn't lie within 6%. That assumes that a stronger kick never does less, which can fail where the atom runs into others or can take them with it. Where that seemed likely, a weaker kick was tried too.", "limits": "This is one site and one direction, and counts only the first flight. What leaves is taken to be neutral, and the electrons stay in their lowest state that was found. Their total spin is free to change, which a real flight may be too quick for, and would then cost more. There are no vibrations, which would spread the threshold, and no spin–orbit coupling, which would lower it for a heavy open-shell atom. It isn't the ion energy at which sputtering begins, since an ion passes on only part of its energy, and that has to be turned outwards.", "check_against_measurements": "Three thresholds in r²SCAN were checked against electron-beam damage. A threshold's largest part is the energy to free an atom, which was checked by 24 elements' cohesive energies, without zero-point or spin–orbit terms. In r²SCAN those are a mean of 0.36 eV (6%) off, and the differences between elements 0.51 eV (25%), of which 94% have the right sign. The three thresholds meet the marks that were set beforehand, and those differences miss theirs, of 20%. Neither check has a surface of this sort, so it's unchecked.", "slab": "Al₅₆Cl₈O₈₀, over 137 Å². The slab was cut from the bulk crystal, with 4 Al–O₃–Al layers, of which the lowest is held. Its back is bare and relaxed. The modified layer is the lowest, in r²SCAN+rVV10 in our DFT code, of those that learned potentials proposed after 8,067 trial structures. A plasma leaves a layer that is less ordered, and often thicker. Its lattice is r²SCAN+rVV10's, from our DFT code. Its free atoms were relaxed in r²SCAN in VASP, to a largest force of 0.03 eV/Å.", "threshold_in_r²SCAN": {"eV": 7.69, "between_eV": [7.409, 7.816], "found": "where the spare energy vanishes, by interpolation", "the_Cl_leaves_just_above_it_as": "Cl", "ratio_to_the_frozen_removal_energy": 1.35}, "doubts": ["Some of these results are doubtful; see the notes after them."], "the_kicked_atoms": {"about": "In r²SCAN, before the kick. Bonds are judged by distance, up to 1.25 times the covalent radii's sum, but none is counted between a compound's cations, and only one for an H on a non-metal. Bader's charges scatter by about 0.1 e between like atoms.", "kicked_mass_Da": 35.5, "depth_of_the_Cl_under_the_highest_atom_Å": 0.24, "bonds_to_the_rest_Å": {"Cl–Al": [2.24, 2.33]}, "Bader_charges_e": {"the_kicked_Cl": -0.81, "mean_of_the_atoms_that_hold_it": {"Al": 2.45}}, "the_slab's_gap_on_these_k_points_eV": 4.47}, "frozen_removal_energy": {"about": "The energy to take the kicked atoms far away with every atom frozen, theirs and the slab's, as single points on the r²SCAN structure. The slab and the free atoms are each neutral, and each the lowest that a few starting spins led to. The other methods start from r²SCAN's electronic states, and only rVV10 has long-range dispersion. Nothing relaxes, so it's more than a desorption energy.", "eV": {"r²SCAN": 5.68, "r²SCAN+rVV10": 5.79, "PBEsol": 5.8, "RPBE": 5.19, "HSE06": 5.61}, "the_methods": "agree that it costs energy", "spread_eV": 0.61, "spread_%_of_r²SCAN's": 10.8, "moments_in_r²SCAN_μB": {"free Cl": 1, "the slab that is left": 1.0}}, "trials_in_r²SCAN": [{"kick_eV": 7.409, "outcome": "Cl comes clear, but would fall back", "after_fs": 94, "steps_calculated": 42, "highest_rise_Å": 3.66, "kinetic_energy_along_the_normal_eV": 1.22, "binding_that_remains_eV": 1.65, "spare_eV": -0.48, "gained_by_changes_of_spin_state_eV": 0.01, "drift_of_the_total_energy_%_of_the_kick": 0.8}, {"kick_eV": 7.816, "outcome": "Cl leaves", "after_fs": 82, "steps_calculated": 40, "highest_rise_Å": 3.55, "kinetic_energy_along_the_normal_eV": 1.76, "binding_that_remains_eV": 1.49, "spare_eV": 0.22, "gained_by_changes_of_spin_state_eV": 0.01, "drift_of_the_total_energy_%_of_the_kick": 0.7}, {"kick_eV": 8.246, "outcome": "Cl leaves", "after_fs": 74, "steps_calculated": 39, "highest_rise_Å": 3.47, "kinetic_energy_along_the_normal_eV": 2.26, "binding_that_remains_eV": 1.36, "spare_eV": 0.85, "gained_by_changes_of_spin_state_eV": 0.01, "drift_of_the_total_energy_%_of_the_kick": 0.7}], "the_slowest_flight_that_left": {"about": "In r²SCAN, after the kick of 7.816 eV. The rise, the kinetic energy and the pull are along the normal, for the centre of mass of the kicked atoms with any ligands that hung on them, less any that have broken away. Their moment is that within the PAW spheres, which hold only part of it.", "columns": ["fs", "rise_Å", "kinetic_energy_eV", "the_cell's_potential_energy_eV", "pull_back_eV_per_Å", "moment_μB"], "rows": [[8.36, 0.53, 6.81, 1.0, 2.91, 0.0], [17.72, 1.07, 5.22, 2.5, 2.84, 0.0], [26.6, 1.51, 4.07, 3.56, 2.29, 0.0], [38.8, 2.04, 3.03, 4.48, 1.62, 0.0], [52.81, 2.58, 2.37, 5.01, 0.93, 0.22], [65.7, 3.02, 2.03, 5.4, 0.63, 0.2], [82.37, 3.55, 1.76, 5.73, 0.38, 0.17]], "hardest_pull_eV_per_Å": 3.04, "at_a_rise_of_Å": 0.8, "as_Cl_comes_clear": {"angle_from_the_normal_deg": 7, "kinetic_energy_of_its_sideways_motion_eV": 0.03, "kinetic_energy_of_the_slab_eV": 0.35, "largest_move_of_an_atom_of_the_slab_Å": 0.82}}, "least_energy_of_a_particle_that_could_give_the_kick": {"about": "By the kinematics of one elastic head-on collision, from the r²SCAN threshold. They hold only for one direct hit from behind the atom, as by an electron that has crossed a thin foil, and aren't thresholds for a plasma's ions.", "an_ion_eV": {"He": 21.1, "Ne": 8.32, "Ar": 7.72, "Kr": 9.2, "Xe": 11.5}, "an_electron_keV": 112.0}, "tests_of_the_method": {"The frozen removal energy in r²SCAN on a shifted 2×2 mesh": {"eV": 5.69, "difference_eV": 0.01, "difference_%": 0.2}}, "structure": {"about": "In Å, with atoms counted from 0.", "cell": [[12.576, 0.0, 0.0], [-6.288, 10.891, 0.0], [0.0, 0.0, 23.5]], "symbols": ["Al", "Al", "Al", "Al", "Al", "Al", "Al", "O", "O", "O", "O", "O", "O", "O", "O", "O", "O", "O", "O", "O", "O", "O", "O", "O", "O", "O", "O", "O", "Al", "Al", "Al", "Al", "Al", "Al", "Al", "Al", "Al", "Al", "Al", "Al", "Al", "Al", "O", "O", "O", "O", "O", "O", "O", "O", "O", "O", "O", "O", "O", "O", "O", "O", "O", "O", "O", "O", "O", "Al", "Al", "Al", "Al", "Al", "Al", "Al", "Al", "Al", "Al", "Al", "Al", "Al", "Al", "O", "O", "O", "O", "O", "O", "O", "O", "O", "O", "O", "O", "O", "O", "O", "O", "O", "O", "O", "O", "O", "Al", "Al", "Al", "Al", "Al", "Al", "Al", "Al", "Al", "Al", "Al", "Al", "Al", "Al", "O", "O", "O", "O", "O", "O", "O", "O", "O", "O", "O", "O", "O", "O", "O", "Al", "Al", "Al", "Al", "Al", "Al", "Al", "O", "O", "Cl", "Cl", "Cl", "Cl", "Cl", "Cl", "Cl", "Cl"], "positions": [[0.001, 0.0, 2.0], [-0.897, 4.668, 2.0], [-1.796, 9.335, 2.0], [3.594, 3.112, 2.0], [2.696, 7.78, 2.0], [8.085, 1.556, 2.0], [7.187, 6.224, 2.0], [-3.37, 9.925, 2.137], [2.019, 3.702, 2.137], [1.121, 8.369, 2.137], [6.511, 2.146, 2.137], [5.612, 6.814, 2.137], [11.002, 0.59, 2.137], [-2.472, 5.258, 2.137], [3.871, 1.453, 2.137], [2.972, 6.121, 2.137], [2.074, 10.788, 2.137], [7.464, 4.565, 2.137], [6.565, 9.233, 2.137], [-0.621, 3.009, 2.137], [-1.519, 7.677, 2.137], [1.299, 1.069, 2.137], [0.401, 5.737, 2.137], [-0.498, 10.404, 2.137], [4.892, 4.181, 2.137], [3.994, 8.848, 2.137], [9.383, 2.625, 2.137], [-4.091, 7.293, 2.137], [0.899, 2.594, 3.002], [0.001, 7.261, 3.002], [5.39, 1.038, 3.002], [4.492, 5.705, 3.002], [3.594, 10.373, 3.002], [8.984, 4.149, 3.002], [-4.49, 8.817, 3.002], [2.691, 0.514, 3.27], [1.796, 5.19, 3.27], [0.902, 9.853, 3.269], [6.293, 3.629, 3.276], [5.388, 8.302, 3.271], [10.782, 2.074, 3.274], [-2.696, 6.742, 3.272], [0.626, 4.049, 4.275], [-0.296, 8.706, 4.283], [5.115, 2.496, 4.284], [4.217, 7.151, 4.283], [9.599, 0.933, 4.274], [8.686, 5.591, 4.288], [-4.777, 10.265, 4.262], [-0.211, 1.623, 4.279], [-1.129, 6.307, 4.271], [4.289, 0.061, 4.276], [3.391, 4.723, 4.292], [2.468, 9.409, 4.28], [7.874, 3.18, 4.304], [6.963, 7.839, 4.276], [2.298, 2.123, 4.281], [1.404, 6.787, 4.275], [6.798, 0.542, 4.293], [5.887, 5.218, 4.299], [4.996, 9.903, 4.276], [10.376, 3.666, 4.285], [-3.09, 8.331, 4.277], [0.017, 0.005, 5.176], [-0.914, 4.685, 5.132], [-1.808, 9.325, 5.139], [3.602, 3.099, 5.129], [2.693, 7.79, 5.16], [8.107, 1.553, 5.168], [7.189, 6.229, 5.139], [0.91, 2.577, 5.598], [-0.038, 7.288, 5.615], [5.39, 0.987, 5.603], [4.509, 5.704, 5.623], [3.626, 10.379, 5.596], [8.978, 4.145, 5.651], [-4.503, 8.822, 5.596], [-0.591, 3.26, 6.422], [-1.502, 7.911, 6.575], [3.861, 1.655, 6.412], [2.984, 6.315, 6.443], [8.442, 0.136, 6.514], [7.39, 4.777, 6.516], [6.546, 9.445, 6.434], [1.12, 0.959, 6.449], [0.163, 5.632, 6.389], [-0.665, 10.217, 6.477], [4.696, 4.118, 6.595], [3.776, 8.734, 6.42], [9.206, 2.46, 6.507], [8.315, 7.208, 6.452], [-3.216, 9.849, 6.412], [2.241, 3.636, 6.5], [1.274, 8.233, 6.489], [6.703, 1.995, 6.419], [5.802, 6.683, 6.528], [11.173, 0.504, 6.475], [-2.299, 5.169, 6.457], [2.637, 0.536, 7.528], [1.686, 5.22, 7.182], [1.013, 9.899, 7.336], [6.298, 3.484, 7.38], [5.34, 8.35, 7.325], [10.884, 2.134, 7.356], [-2.604, 6.73, 7.636], [-0.021, 0.021, 7.792], [-1.004, 4.607, 7.711], [-1.979, 9.395, 7.652], [3.652, 2.95, 7.678], [2.667, 7.657, 7.789], [8.001, 1.55, 7.799], [7.311, 6.301, 7.65], [1.716, 6.386, 8.568], [5.137, 9.783, 8.574], [-2.138, 3.497, 8.518], [-2.929, 8.268, 8.654], [-4.774, 10.42, 8.6], [0.577, 4.256, 8.678], [5.134, 2.674, 8.576], [4.246, 7.53, 8.64], [8.69, 5.761, 8.598], [-2.158, 10.894, 8.558], [2.147, 9.176, 8.608], [7.666, 3.137, 8.565], [6.769, 7.744, 8.625], [-0.384, 1.593, 8.534], [-1.179, 6.126, 8.657], [0.859, 2.561, 9.302], [0.334, 5.913, 9.541], [5.379, 1.034, 9.278], [5.478, 7.443, 9.918], [3.605, 9.713, 9.389], [8.965, 4.141, 9.276], [-4.473, 8.837, 9.244], [0.552, 11.261, 8.507], [2.413, 2.102, 8.585], [-5.204, 8.451, 11.268], [5.739, 5.352, 10.216], [5.427, 0.989, 11.373], [4.078, 8.674, 11.316], [9.469, 0.957, 9.685], [9.084, 4.15, 11.373], [0.421, 6.38, 11.557], [0.861, 2.578, 11.397]], "held_atoms": [0, 1, 2, 3, 4, 5, 6, 7, 8, 9, 10, 11, 12, 13, 14, 15, 16, 17, 18, 19, 20, 21, 22, 23, 24, 25, 26, 27, 28, 29, 30, 31, 32, 33, 34], "kicked_atoms": [139], "direction_of_the_kick": [0, 0, 1], "moves_of_over_0.2_Å_by_the_end_of_the_trial_at_7.816_eV": {"O 88": [0.0, -0.02, 0.23], "O 95": [-0.09, 0.0, 0.19], "O 119": [-0.16, 0.33, 0.73], "Al 130": [0.17, -0.08, 0.18], "Cl 136": [-0.23, 0.04, 0.06], "Cl 139": [0.18, -0.05, 3.55]}}, "notes_on_the_results": {"doubts": ["At 7.409 eV much binding remained where the trajectory stopped, 1.65 eV (22% of the kick). That usually means that the fragment still shares charge with the slab, which r²SCAN exaggerates. Any further loss to the slab is neglected.", "At 7.816 eV much binding remained where the trajectory stopped, 1.49 eV (19% of the kick). That usually means that the fragment still shares charge with the slab, which r²SCAN exaggerates. Any further loss to the slab is neglected."]}, "run_times": ["r²SCAN relaxation in VASP (144 atoms): 820 s on 32 vCPUs (AMD EPYC).", "single point in VASP (r²SCAN), 7 runs (143 to 144 atoms): 82 to 1,288 s each on 32 vCPUs (AMD EPYC, Intel Xeon).", "single points of a free atom or molecule in VASP, in several spin states (r²SCAN) (1 atoms): 31 s on 16 vCPUs (AMD EPYC).", "a leg of a r²SCAN trajectory in VASP, 5 runs (144 atoms): 1,875 to 4,671 s each on 32 vCPUs (AMD EPYC, Intel Xeon).", "single points in VASP (r²SCAN, r²SCAN+rVV10, PBEsol, RPBE), 2 runs (143 to 144 atoms): 243 to 698 s each on 32 vCPUs (AMD EPYC).", "single points of a free atom or molecule in VASP, in several spin states (r²SCAN, r²SCAN+rVV10, PBEsol, RPBE) (1 atoms): 41 s on 16 vCPUs (AMD EPYC).", "r²SCAN single point in VASP, with Bader's charges by critic2 (144 atoms): 103 s on 32 vCPUs (AMD EPYC).", "single points in VASP (r²SCAN, HSE06), 2 runs (143 to 144 atoms): 737 to 1,932 s each on 32 vCPUs (AMD EPYC).", "single points of a free atom or molecule in VASP, in several spin states (r²SCAN, HSE06) (1 atoms): 42 s on 16 vCPUs (Intel Xeon)."]}